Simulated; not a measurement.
{"formula": "SnSbF5", "space_group": "Cc", "property": "spin–orbit splittings at the band edges", "method": {"name": "r²SCAN with spin–orbit coupling", "program": "dft", "known_error": "In our tests on 11 semiconductors with no atom heavier than tellurium, r²SCAN's split-off energies were typically 5% under the measured ones (in Carrier and Wei, arXiv:cond-mat/0403409), while its gaps are usually too narrow, and its spin splittings have had only one test against measurement (Sakano et al., arXiv:1205.3005)."}, "notes": ["The bands, and so the gap, were made self-consistent with spin–orbit coupling, with no atom moved.", "Coordinates of k are in the reciprocal axes of the conventional cell.", "The remaining notes are on the crystal's structure and ground state.", "The gap of a halide in r²SCAN is typically 25 to 35% too narrow, by our tests."], "caution": "The crystal's structure or ground state is in some doubt; see the notes after the results.", "structure": {"cell": {"a": 7.699, "b": 6.917, "c": 9.104, "beta": 101.02}, "sites": [["Sn", "4a", 0, 0.0091, 0], ["Sb", "4a", -0.0103, 0.5242, 0.7882], ["F", "4a", 0.0809, 0.2272, 0.8633], ["F", "4a", -0.0393, 0.2125, 0.1642], ["F", "4a", 0.1152, 0.4486, 0.6352], ["F", "4a", 0.2395, 0.6439, 0.8765], ["F", "4a", 0.2755, 0.0657, 0.1148]], "relaxed_in": "r²SCAN", "starting_structure": "a calculated one from the Alexandria database"}, "values": {"r²SCAN_gap_without_the_coupling_eV": 4.11, "r²SCAN_gap_with_the_coupling_eV": 4.04, "valence_top_at": "Γ", "conduction_bottom_at": "near k = (0, 0.5, 0)", "valence_spin_splitting_meV": 0, "valence_spin_splitting_coefficient_α_eV_Å": 0.07, "conduction_spin_splitting_meV": 52}, "ground_state": {"method": "r²SCAN", "program": "dft", "energy_above_hull_meV_per_atom": 33, "magnetic_order": "none"}, "notes_on_the_results": {"notes": ["Without the coupling, neither edge is a threefold level that lies clear of the other bands, so no split-off energy is given.", "Spins at the valence edge: the band's two branches lie within 1 meV of each other. Near Γ they part by 2αk, with a linear coefficient α of 0.07 eV Å along [2 0 3], under 0.05 along [0 1 0], and next to nothing at right angles to both. The spins circle round the point at right angles to k, in Rashba's pattern. Their component along any one axis makes up at most 71% of their squared length, with each direction of k weighted by its splitting squared. Rashba's pattern makes up 95% of the spins' squared length, with the same weights.", "Spins at the conduction edge: the band's two branches lie 52 meV apart, with their spins along [1 0 0]. The edge is a valley away from the k-points at which time reversal makes them meet, so it has no linear coefficient. Of such points the band comes nearest to the edge at the zone-boundary point k = (0.5, 0.5, 0), 23 meV higher, near which its branches part by 2αk, with α of 0.13 eV Å roughly along [3 −1 −1] and next to nothing across it.", "The remaining notes are on the crystal's structure and ground state.", "The crystal's relaxation moved far from the starting structure.", "The crystal lies 33 meV per atom above another structure of this formula, one built by analogy with a form of BaSbF₅, in space group Pbcm."]}, "run_times": {"this_property": ["r²SCAN+SOC single point with band energies (14 atoms, 48 k-points, with a search for the band edges over many further k-points): 39 s on 16 vCPUs (AMD EPYC)."]}}